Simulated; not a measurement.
{"formula": "VCoSn", "space_group": "F-43m", "property": "lattice thermal conductivity", "of": {"temperature_K": 600}, "method": {"name": "the phonons' Boltzmann equation with three-phonon, four-phonon and isotope scattering, and wave-like tunnelling between branches, on forces from r²SCAN", "program": "The DFT code, phono3py 4.13 and FourPhonon 1.3, with our own scripts for the force constants", "known_error": "In our test of r²SCAN near 300 K on 44 crystals that are bonded in three dimensions, it lay typically 13% above single crystals' measured values and 50% above polycrystals', and one in ten was off by a factor of 2."}, "notes": ["The crystal is taken as perfectly ordered, and any mixing of its elements on one kind of site, as in a solid solution, would usually lower the conductivity, and greatly if their masses differ widely.", "The conductivity is a mean over directions, for the perfect lattice as it is at 0 K, whether or not that survives to this temperature.", "The force constants were fitted to the forces in 78 randomly displaced supercells, with Born charges found by perturbation theory with r²SCAN.", "The strongest bonds set the cubic forces' share, which says little of a loosely held atom.", "The carriers' medians are weighted by the heat that each mode carries, and that of the free path needn't be the product of the other two. These medians follow whichever modes still carry the heat, so more scattering can raise them.", "Branches are counted from the lowest at each wavevector.", "The phonons' mesh has 4,913 wavevectors, and a listed mode's share of the heat is that of all its equivalent wavevectors together. The modes nearest Γ also stand for the longer waves that the mesh misses, so their shares, and those of the lowest frequencies, depend on the mesh. The four-phonon rates are sampled at random, so the lifetime and share of a mode that is scattered mostly that way can be far off.", "Tunnelling between branches is in the conductivity, and is left out of the shares of the heat and of the medians.", "The grains' walls are taken to scatter every phonon.", "Wavevectors q are in the reciprocal axes of the conventional cell.", "The values leave out spin–orbit coupling.", "The remaining notes are on the crystal's structure and ground state.", "r²SCAN puts the magnetic metals Cr, Fe and Co too low in energy beside many of their compounds, so one that has been made can seem unstable, most of all where that element is among its competing phases.", "In an intermetallic compound, boride, carbide or silicide of a transition metal, the gap in r²SCAN can be too wide as well as too narrow."], "structure": {"cell": {"a": 5.762}, "sites": [["V", "4a", 0, 0, 0], ["Co", "4c", 0.25, 0.25, 0.25], ["Sn", "4b", 0.5, 0.5, 0.5]], "relaxed_in": "r²SCAN", "starting_structure": "a calculated one from the Alexandria database"}, "values": {"conductivity_W_per_m_K": 8.8, "isotopically_pure_conductivity_W_per_m_K": 8.9, "conductivity_in_100_nm_grains_W_per_m_K": 6.6, "frequency_below_which_heat_is_carried_in_100_nm_grains_cm-1": {"50%": 94, "90%": 236}, "percent_of_heat_by_the_lowest_three_branches_in_100_nm_grains": 83, "lattice_thermal_diffusivity_mm2_per_s": 3.5, "isochoric_heat_capacity_MJ_per_m3_K": 2.54, "heat_carriers": {"median_free_path_nm": 22, "median_speed_km_per_s": 2.8, "median_lifetime_ps": 7.3, "percent_of_heat_capacity_that_carries_half_the_heat": 3.0}, "frequency_below_which_heat_is_carried_cm-1": {"50%": 85, "90%": 227}, "percent_of_heat_by_frequency_cm-1": {"0 to 25": 5, "25 to 50": 17, "50 to 75": 17, "75 to 100": 26, "100 to 125": 16, "125 to 150": 5, "150 to 175": 1, "175 to 200": 0, "200 to 225": 3, "225 to 250": 6, "over 250": 4}, "percent_of_heat_by_branch": {"1": 23, "2": 34, "3": 30, "4": 4, "5": 3, "6": 3, "7 to 9": 3}, "modes_that_carry_the_most_heat": [{"branch": 3, "at": "q = (1/17, 1/17, 1/17)", "equivalent_wavevectors": 8, "frequency_cm-1": 33, "speed_km_per_s": 5.5, "lifetime_ps": 57, "percent_of_heat": 5.1}, {"branch": 3, "at": "q = (3/17, 1/17, 1/17)", "equivalent_wavevectors": 24, "frequency_cm-1": 64, "speed_km_per_s": 5.5, "lifetime_ps": 13, "percent_of_heat": 2.5}, {"branch": 3, "at": "q = (2/17, 0, 0)", "equivalent_wavevectors": 6, "frequency_cm-1": 40, "speed_km_per_s": 5.9, "lifetime_ps": 31, "percent_of_heat": 2.2}, {"branch": 3, "at": "q = (4/17, 2/17, 0)", "equivalent_wavevectors": 24, "frequency_cm-1": 84, "speed_km_per_s": 5.3, "lifetime_ps": 10, "percent_of_heat": 1.6}, {"branch": 1, "at": "q = (1/17, 1/17, 1/17)", "equivalent_wavevectors": 8, "frequency_cm-1": 18, "speed_km_per_s": 3.1, "lifetime_ps": 56, "percent_of_heat": 1.6}, {"branch": 2, "at": "q = (1/17, 1/17, 1/17)", "equivalent_wavevectors": 8, "frequency_cm-1": 18, "speed_km_per_s": 3.1, "lifetime_ps": 56, "percent_of_heat": 1.6}, {"branch": 2, "at": "q = (3/17, 1/17, 1/17)", "equivalent_wavevectors": 24, "frequency_cm-1": 33, "speed_km_per_s": 3.3, "lifetime_ps": 24, "percent_of_heat": 1.6}, {"branch": 3, "at": "q = (2/17, 2/17, 0)", "equivalent_wavevectors": 12, "frequency_cm-1": 52, "speed_km_per_s": 5.3, "lifetime_ps": 16, "percent_of_heat": 1.5}], "heat_capacity_weighted_anharmonic_linewidth_percent_of_frequency": 1.4, "cubic_forces_at_classical_thermal_displacements_percent_of_harmonic": 20, "four_phonon_percent_of_heat_carrying_phonons_scattering": 15, "tunnelling_percent_of_conductivity": 2}, "ground_state": {"method": "r²SCAN", "program": "dft", "energy_above_hull_meV_per_atom": 11, "magnetic_order": "none"}, "notes_on_the_results": {"notes": ["The conductivity would be 20% higher without four-phonon scattering, and 2% lower in the relaxation-time approximation.", "Our own correction for the longest sound waves, which phono3py's mesh samples poorly, gives 6% of the conductivity.", "By the fitted force constants, the lowest optical mode at Γ is 228 cm⁻¹, with 70% of its kinetic energy on V and 30% on Sn; and the lowest mode of the waves that double the cell, at X, is 76 cm⁻¹, moving the atoms mostly across the wavevector, with 60% of its kinetic energy on Sn, 24% on Co and 16% on V. A mode can be low because its atoms are heavy, so these shares needn't show which atom is held most loosely.", "A separate calculation of its harmonic spectrum, by frozen waves, found no imaginary mode at its own wavevectors."]}, "run_times": {"this_property": ["Drawing of randomly displaced supercells: 1 s on 4 vCPUs (Intel Xeon).", "r²SCAN single point, 78 runs: from 14 s (18 atoms, 18 k-points) to 36 s (30 atoms, 18 k-points) on 4 vCPUs (AMD EPYC), summing to 31 min.", "r²SCAN single point, 4 runs (30 atoms): from 19 s (36 k-points) to 26 s (48 k-points) on 16 vCPUs (AMD EPYC), summing to 94 s.", "r²SCAN DFPT permittivity and Born charges with their ground state (3 atoms, 8×8×8 k-mesh, further k-points of its own for the field's response): 7 s on 4 vCPUs (AMD EPYC).", "phono3py and FourPhonon, phonon Boltzmann transport with three-phonon scattering and randomly sampled four-phonon processes, after a fit of force constants to given forces (3 atoms, 4,913 three-phonon q-points): 91 s on 16 vCPUs (Intel Xeon).", "Together these used 2.9 vCPU-hours."]}}